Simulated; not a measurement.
{"formula": "Zr4AgAu3", "space_group": "P4mm", "property": "orbital make-up of the electronic states", "method": {"name": "r²SCAN, with Löwdin's projections of the states", "program": "our DFT code", "known_error": "In our tests on 61 crystals, our DFT code and VASP agreed within 0.05 eV on a centre and 1 point on a share nine times in ten, but another choice of orbitals often changes a share by 10 to 60% of itself, and typically moves a centre by 0.1 eV, or by 0.3 for an early metal's d and 0.7 for a metal's p."}, "notes": ["Our DFT code projects the states on free atoms' orbitals, made orthogonal by Löwdin's method, and our own script averages over energy, so counts and shares are approximate.", "A shell's centre is the mean energy of the middle 80% of its filled states, over all its element's atoms, and its marks are the means around their 10% and 90% points. Its count includes its share of the bonds, so a formally empty shell has one too.", "Energies are from the Fermi level, and states are counted down to −12 eV, or −17 for Zr 4d. A shell may have gaps between its marks, so its centre is a mean and needn't be a level. Weight in a distant band can pull a mark far out, and the centre too.", "Densities of states are of both spins, and are converged to about 5%, except beside narrow peaks and in dips. Those at the Fermi level are averaged over about 0.1 eV, so beside a steep edge they take in its tail.", "The rest of the states lies in shells that aren't named, such as most elements' outer s, or in no orbital, as between the atoms. Most metals' empty p shells aren't projected on, so their neighbours' counts and shares take in part of that weight.", "These states are calculated without spin–orbit coupling, which would split Au 5d."], "values": {"filled_shells": {"Zr 4d": {"electrons_per_atom": 3.1, "centre_eV": -1.82, "lower_mark_eV": -5.4, "upper_mark_eV": -0.4}, "Ag 4d": {"electrons_per_atom": 9.7, "centre_eV": -5.37, "lower_mark_eV": -6.3, "upper_mark_eV": -4.2}, "Au 5d": {"electrons_per_atom": 9.6, "centre_eV": -5.15, "lower_mark_eV": -6.3, "upper_mark_eV": -3.9}}, "states_at_the_fermi_level_per_eV_per_atom": 0.52, "mean_states_per_eV_per_atom_in_ranges_from_the_fermi_level": {"−1.5 to 0 eV": 0.82, "−0.3 to 0 eV": 0.53, "0 to 0.3 eV": 0.51, "0 to 1.5 eV": 0.67}, "shares_at_the_fermi_level_percent": {"Zr 4d": 63, "Au 5d": 3, "Ag 4d": 1, "the rest": 33}, "states_at_the_fermi_level_per_eV_per_atom_of_its_element": {"Zr 4d": 0.66, "Ag 4d": 0.033, "Au 5d": 0.046}}, "structure": {"cell": {"a": 4.985, "c": 6.411}, "sites": [["Zr", "1a", 0, 0, 0], ["Zr", "1b", 0.5, 0.5, 0.0078], ["Zr", "2c", 0.5, 0, 0.7055], ["Ag", "1a", 0, 0, 0.4687], ["Au", "1b", 0.5, 0.5, 0.4819], ["Au", "2c", 0.5, 0, 0.2289]], "relaxed_in": "r²SCAN", "starting_structure": "a calculated one from the Open Quantum Materials Database"}, "ground_state": {"method": "r²SCAN", "program": "our DFT code", "energy_above_hull_meV_per_atom": 0, "magnetic_order": "none"}, "notes_on_the_results": {"notes": ["Within 1.5 eV of the Fermi level the density of states, per eV and atom and averaged over about 0.1 eV, is highest (1.41) at −0.95 eV. It stays above half of that from −1.58 to −0.73 eV, which reaches beyond those 1.5 eV. Within 1.5 eV of the Fermi level it is lowest (0.33) at +0.40 eV."]}, "run_times": {"this_property": ["Our DFT code, r²SCAN single point with density of states (8 atoms, 294 k-points, 1,690-point k-mesh for the density of states): 97 s on 4 vCPUs (AMD EPYC)."]}}